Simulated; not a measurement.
{"formula": "Cr3Ni", "space_group": "Cmmm", "property": "orbital make-up of the electronic states", "method": {"name": "r²SCAN, with Löwdin's projections of the states", "program": "our DFT code", "known_error": "In our tests on 61 crystals, our DFT code and VASP agreed within 0.05 eV on a centre and 1 point on a share nine times in ten, but another choice of orbitals often changes a share by 10 to 60% of itself, and typically moves a centre by 0.1 eV, or by 0.3 for an early metal's d and 0.7 for a metal's p."}, "notes": ["Our DFT code projects the states on free atoms' orbitals, made orthogonal by Löwdin's method, and our own script averages over energy, so counts and shares are approximate.", "A shell's centre is the mean energy of the middle 80% of its filled states, over all its element's atoms, and its marks are the means around their 10% and 90% points. Its count includes its share of the bonds, so a formally empty shell has one too.", "Energies are from the Fermi level, and states are counted down to −12 eV, or −17 for Cr 3d. A shell may have gaps between its marks, so its centre is a mean and needn't be a level. Weight in a distant band can pull a mark far out, and the centre too.", "Densities of states are of both spins, and are converged to about 5%, except beside narrow peaks and in dips. Those at the Fermi level are averaged over about 0.1 eV, so beside a steep edge they take in its tail.", "The rest of the states lies in shells that aren't named, such as most elements' outer s, or in no orbital, as between the atoms. Most metals' empty p shells aren't projected on, so their neighbours' counts and shares take in part of that weight.", "The remaining notes are on the crystal's structure and ground state.", "r²SCAN puts the magnetic metals Cr, Fe and Co too low in energy beside many of their compounds, so one that has been made can seem unstable, most of all where that element is among its competing phases.", "r²SCAN can give a metal moments that are too large, or that the real one lacks, and can choose the wrong order."], "structure": {"cell": {"a": 3.031, "b": 4.019, "c": 8.089}, "sites": [["Cr", "2a", 0, 0, 0], ["Cr", "4l", 0, 0.5, 0.2593], ["Ni", "2d", 0, 0, 0.5]], "relaxed_in": "r²SCAN", "starting_structure": "a calculated one from the Alexandria database"}, "values": {"filled_shells": {"Cr 3d": {"electrons_per_atom": 5.1, "centre_eV": -2.44, "lower_mark_eV": -4.0, "upper_mark_eV": -1.0}, "Ni 3d": {"electrons_per_atom": 8.8, "centre_eV": -2.01, "lower_mark_eV": -3.7, "upper_mark_eV": -0.6}}, "states_at_the_fermi_level_per_eV_per_atom": 0.68, "mean_states_per_eV_per_atom_in_ranges_from_the_fermi_level": {"−1.5 to 0 eV": 1.12, "−0.3 to 0 eV": 0.63, "0 to 0.3 eV": 0.58, "0 to 1.5 eV": 0.84}, "shares_at_the_fermi_level_percent": {"Cr 3d": 49, "Ni 3d": 39, "the rest": 12}, "states_at_the_fermi_level_per_eV_per_atom_of_its_element": {"Cr 3d": 0.44, "Ni 3d": 1.07}}, "ground_state": {"method": "r²SCAN", "program": "our DFT code", "energy_above_hull_meV_per_atom": 68, "magnetic_order": "antiferromagnetic"}, "notes_on_the_results": {"notes": ["Within 1.5 eV of the Fermi level the density of states, per eV and atom and averaged over about 0.1 eV, is highest (2.03) at the upper end of that range. Within 1.5 eV of the Fermi level it is lowest (0.25) at +0.50 eV."]}, "run_times": {"this_property": ["Our DFT code, r²SCAN single point with density of states (8 atoms, 540 k-points, 2,816-point k-mesh for the density of states, spin-polarised): 48 s on 16 vCPUs (Intel Xeon)."]}}